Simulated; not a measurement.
{"formula": "CdCl2", "space_group": "R-3m", "property": "relaxed structure and ground state", "method": {"name": "PBE+D3", "program": "dft", "in_general": "The crystal is relaxed with density functional theory in a plane-wave PAW code, using PBE+D3, with spin. That is PBE, a GGA functional, with the D3(BJ) correction for dispersion forces. DFT starts from a learned potential's guess (PET-MAD or PET-OMat) where that lies near the starting structure, and from the starting structure too where the guess goes far. A few collinear magnetic orders are tried wherever a moment survives, and the relaxation keeps the starting symmetry unless such an order lowers it. All this is at 0 K, for perfectly ordered crystals, without zero-point energy, spin–orbit coupling or a Hubbard U."}, "structure": {"cell": {"a": 3.856, "c": 17.578}, "sites": [["Cd", "3a", 0, 0, 0], ["Cl", "6c", 0, 0, 0.2513]], "relaxed_in": "PBE+D3", "starting_structure": "a measured one from the Crystallography Open Database", "before_relaxation": {"space_group": "R-3m", "cell": {"a": 3.853, "c": 17.458}, "sites": [["Cd", "3a", 0, 0, 0], ["Cl", "6c", 0, 0, 0.25]]}}, "values": {"volume_Å3_per_atom": 25.15, "density_g_per_cm3": 4.03, "formation_energy_eV_per_atom": -1.211, "band_gap_eV": 3.46, "least_direct_gap_eV": 3.67, "magnetic_order": "none"}, "measured": ["Measured at an unlisted temperature: a = 3.853 Å and c = 17.458 Å (Zeitschrift für Kristallographie 74, 546, 1930; COD 1011332). Cells that old were often given in kX units, and so may be 0.2% too short. The relaxed volume is 0.8% larger. In the measured cell, the relaxed fractional coordinates put every atom within 0.03 Å of its measured place."], "notes_on_the_results": {"notes": ["Relaxed CdCl₂: space group R-3m, 3 atoms in the primitive cell, 25.15 Å³ per atom, 4.03 g/cm³", "Neighbours: Cd has 6 Cl at 2.65 Å [CdCl₆ octahedron, angles 87 to 93°]. Cl has 3 Cd at 2.65 Å. The shortest Cd–Cd distance is 3.86 Å.", "The strongest bonds, judged by their lengths, form layers, and the shortest contact between those is Cl–Cl at 3.72 Å.", "Formation energy: −1.211 eV per atom, from hcp Cd (space group P6_3/mmc) and Cl₂ molecules.", "Magnetism: no moments survive from a start with parallel spins.", "Band gap (PBE+D3): 3.46 eV, indirect, from the zone-boundary point k = (0, 0.5, 1) to Γ. The least direct gap is 3.67 eV, at Γ. Here k is in the reciprocal axes of the conventional cell."]}, "run_times": {"this_calculation": ["PBE+D3 single point (3 atoms, 108 k-points, spin-polarised): 2 s on 4 vCPUs (Intel Xeon).", "PBE+D3 relaxation, 2 runs (3 atoms): 4 s (108 k-points, 8 steps) and 4 s (500 k-points, 4 steps) on 4 vCPUs (Intel Xeon).", "PBE+D3 single point with band energies, 2 runs (3 atoms, 108 k-points): 1 s (bands at 98 k-points) and 1 s (bands at 9 k-points) on 4 vCPUs (Intel Xeon).", "s-dftd3, D3 dispersion energies at several volumes (3 atoms): 1 s on 4 vCPUs (AMD EPYC).", "Together these used 52 vCPU-seconds."]}}